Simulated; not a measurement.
{"formula": "ZnTe", "space_group": "F-43m", "property": "a dopant's or impurity's charge states, levels and formation energy", "of": {"defect": "P on Zn's site"}, "series": ["Guests on Zn's site in ZnTe (F-43m)", "P on Zn's site in different crystals"], "results": {"r²SCAN+rVV10": {"method": {"name": "r²SCAN+rVV10 supercell at one k-point, searched from several starting structures in PBEsol, corrected for its size, and set against HSE06's band edges, with the energies of the states that are stable or nearly so from a larger supercell of 128 atoms", "program": "VASP 6.6.1 for the supercells and the alignment of the band edges, and our DFT code for the host's permittivities, gap in HSE06 and competing phases, with our own scripts for the search, the relaxations and the size correction", "known_error": "As it's run here, against 16 measured levels of s and p elements on a site (12 in Si or Ge), this method was 0.09 eV off on average, or 7% of the gap (34% at worst), where guessing mid-gap is 31% off. That passed our mark. It gave no value for 2 more. The tests of the method as it's run here weren't blind: the calculation, and our rules for which values count, were refined after results on those cases had been seen, though nothing was fitted to them. Formation energies were checked only for 8 interstitial 3d metals in Si, and were 0.43 eV (16%) from measured ones on average, and mostly too low.", "formation_energies": "They are VASP's, all shifted by under 0.01 eV, which is our DFT code's difference from it on single points at a charge of 0, each with its own elements. That is because VASP's PAW files here are lighter."}, "values": {"host_band_gap_in_HSE06_eV": 2.32, "stable_charges": [1, 0, -1, -2, -3], "transition_levels": [{"charges": "+1/0", "above_valence_band_eV": 1.1, "below_conduction_band_eV": 1.22}, {"charges": "0/-1", "above_valence_band_eV": 1.67, "below_conduction_band_eV": 0.66}, {"charges": "-1/-2", "above_valence_band_eV": 1.7, "below_conduction_band_eV": 0.63}, {"charges": "-2/-3", "above_valence_band_eV": 2.02, "below_conduction_band_eV": 0.3}], "formation_energy_with_fermi_level_at_valence_band_top_eV": {"+1": 1.18, "0": 2.28, "-1": 3.94, "-2": 5.64, "-3": 7.67}, "formation_energy_with_fermi_level_in_mid_gap_eV": 2.28, "growth_for_these_energies": {"favours_the_defect": "most", "chemical_potentials_from_elements_at_0_K_eV": {"P": 0.0, "Zn": -1.07}, "in_equilibrium_with": ["elemental P", "elemental Te"]}, "unpaired_electrons": {"+1": 0, "0": 1, "-1": null, "-2": 1, "-3": 0}, "capture_of_a_carrier": {"charge_before": 1, "captures": "electron", "zero_phonon_line_eV": 1.22, "relaxation_energy_eV": 0.82, "mean_phonon_energy_meV": 21, "huang_rhys_factor": 38.3, "classical_barrier_to_nonradiative_capture_eV": 0.05, "emission_peak_if_radiative_eV": null, "emission_width_at_300_K_eV": null}}, "bader_charges": {"method": "Bader's partition of r²SCAN+rVV10's density in our DFT code, on VASP's structures and spins, in units of e. They are usually much smaller than formal charges.", "by_the_cell's_charge": {"+1": {"guest": 0.05, "atom_that_it_replaces": 0.6, "nearest_neighbours": [{"element": "Te", "count": 4, "mean_charge": -0.37, "in_the_perfect_crystal": -0.6}]}, "0": {"guest": -0.05, "atom_that_it_replaces": 0.6, "nearest_neighbours": [{"element": "Te", "count": 4, "mean_charge": -0.44, "in_the_perfect_crystal": -0.6}]}, "−1": {"guest": -0.18, "atom_that_it_replaces": 0.6, "nearest_neighbours": [{"element": "Te", "count": 3, "mean_charge": -0.47, "in_the_perfect_crystal": -0.6}]}, "−2": {"guest": -0.41, "atom_that_it_replaces": 0.6, "nearest_neighbours": [{"element": "Zn", "count": 2, "mean_charge": 0.6, "in_the_perfect_crystal": 0.6}, {"element": "Te", "count": 1, "mean_charge": -0.43, "in_the_perfect_crystal": -0.6}]}, "−3": {"guest": -0.62, "atom_that_it_replaces": 0.6, "nearest_neighbours": [{"element": "Zn", "count": 2, "mean_charge": 0.59, "in_the_perfect_crystal": 0.6}, {"element": "Te", "count": 1, "mean_charge": -0.49, "in_the_perfect_crystal": -0.6}]}}}, "second_code": {"method": "Our DFT code repeated the stable states in r²SCAN+rVV10 as single points on VASP's structures and spins, with its own PAW files and its own energies of the elements. It then searched each for a lower electronic state, with the spin free and the atoms held. The structures, the band edges, any change in a larger supercell and any hydrogen-like estimate are taken from the first calculation, so those aren't checked.", "levels_above_valence_band": {"(+1/0)": {"VASP_eV": 1.1, "dft_eV": 1.12, "difference_as_percent_of_the_gap": 0.9}, "(0/−1)": {"VASP_eV": 1.67, "dft_eV": 1.67, "difference_as_percent_of_the_gap": 0.1}, "(−1/−2)": {"VASP_eV": 1.7, "dft_eV": 1.69, "difference_as_percent_of_the_gap": -0.3}, "(−2/−3)": {"VASP_eV": 2.02, "dft_eV": 2.0, "difference_as_percent_of_the_gap": -0.9}}, "formation_energy_from_the_elements_in_mid_gap": {"VASP_eV": 3.34, "dft_eV": 3.34, "difference_as_percent": 0.1}, "search_by_charge": {"+1": "It found no state more than 0.05 eV lower.", "0": "It found no state more than 0.05 eV lower.", "−1": "It found no state more than 0.05 eV lower.", "−2": "It found no state more than 0.05 eV lower.", "−3": "It found no state more than 0.05 eV lower."}}, "g0w0": {"method": "Our DFT code ran G₀W₀ from r²SCAN, without spin–orbit coupling, on the host's own cell, with a k-mesh of 4×4×4, and on the defect's closed shells, with the supercell's 54 sites and one k-point. A closed shell's quasiparticle gives the level with the atoms held, and our own code corrects that for the cell's size, taking its charge as a point. VASP's energy of the relaxation that follows is added where an electron leaves, and subtracted where one arrives. A level that takes several electrons at once is the mean of its steps. These levels weren't converged in the cell's size or checked against measurements, and a d or f level can depend strongly on the functional from which G₀W₀ starts.", "host's_gap_eV": 2.53, "levels": {"(+1/0)": {"r²SCAN+rVV10's_level_as_percent_of_HSE06's_gap": 47, "G₀W₀'s_level_above_its_valence_band_eV": 1.3, "as_percent_of_its_gap": 51, "steps": [{"from_charge": 1, "to_charge": 0, "G₀W₀'s_level_with_the_atoms_held_eV": 2.05, "r²SCAN+rVV10's_relaxation_energy_eV": 0.82, "change_in_a_larger_supercell_eV": 0.07}]}, "(−2/−3)": {"r²SCAN+rVV10's_level_as_percent_of_HSE06's_gap": 87, "G₀W₀'s_level_above_its_valence_band_eV": 2.2, "as_percent_of_its_gap": 87, "steps": [{"from_charge": -3, "to_charge": -2, "G₀W₀'s_level_with_the_atoms_held_eV": 1.89, "r²SCAN+rVV10's_relaxation_energy_eV": 0.42, "change_in_a_larger_supercell_eV": -0.11}]}}}}, "HSE06": {"method": {"name": "HSE06 supercell at one k-point, with the atoms relaxed from where r²SCAN+rVV10 left them after a search in PBEsol, and corrected for its size, with r²SCAN+rVV10's changes of energy in a larger supercell of 128 atoms", "program": "Our DFT code, after the semilocal runs in VASP 6.6.1, with our own scripts for the search, the relaxations and the size correction", "known_error": "As it's run here, against 18 measured levels of s and p elements on a site (13 in Si or Ge), this method was 0.08 eV off on average, or 9% of the gap (36% at worst), and mostly too high, where guessing mid-gap is 32% off. That passed our mark. The tests of the method as it's run here weren't blind: the calculation, and our rules for which values count, were refined after results on those cases had been seen, though nothing was fitted to them."}, "values": {"host_band_gap_eV": 2.32, "stable_charges": [1, 0, -1, -2, -3], "transition_levels": [{"charges": "+1/0", "above_valence_band_eV": 1.15, "below_conduction_band_eV": 1.18}, {"charges": "0/-1", "above_valence_band_eV": 1.61, "below_conduction_band_eV": 0.71}, {"charges": "-1/-2", "above_valence_band_eV": 1.85, "below_conduction_band_eV": 0.47}, {"charges": "-2/-3", "above_valence_band_eV": 1.96, "below_conduction_band_eV": 0.36}], "capture_of_a_carrier": {"charge_before": 1, "captures": "electron", "zero_phonon_line_eV": 1.18, "relaxation_energy_eV": 0.85, "mean_phonon_energy_meV": 21, "huang_rhys_factor": 41.2, "classical_barrier_to_nonradiative_capture_eV": 0.03, "emission_peak_if_radiative_eV": null, "emission_width_at_300_K_eV": null}}}, "DD-RSH-CAM": {"method": {"name": "DD-RSH-CAM supercell at one k-point, with the atoms relaxed from where r²SCAN+rVV10 left them after a search in PBEsol, and corrected for its size, with r²SCAN+rVV10's changes of energy in a larger supercell of 128 atoms", "program": "Our DFT code, after the semilocal runs in VASP 6.6.1, with our own scripts for the search, the relaxations and the size correction", "known_error": "As it's run here, against 16 measured levels of s and p elements on a site (13 in Si or Ge), this method was 0.10 eV off on average, or 10% of the gap (42% at worst), and mostly too high, where guessing mid-gap is 31% off. That passed our mark. It gave no value for 2 more. The tests of the method as it's run here weren't blind: the calculation, and our rules for which values count, were refined after results on those cases had been seen, though nothing was fitted to them."}, "values": {"host_band_gap_eV": 2.81, "stable_charges": [1, 0, -1, -2, -3], "transition_levels": [{"charges": "+1/0", "above_valence_band_eV": 1.33, "below_conduction_band_eV": 1.48}, {"charges": "0/-1", "above_valence_band_eV": 1.78, "below_conduction_band_eV": 1.02}, {"charges": "-1/-2", "above_valence_band_eV": 2.09, "below_conduction_band_eV": 0.72}, {"charges": "-2/-3", "above_valence_band_eV": 2.18, "below_conduction_band_eV": 0.63}], "capture_of_a_carrier": {"charge_before": 1, "captures": "electron", "zero_phonon_line_eV": 1.48, "relaxation_energy_eV": 0.87, "mean_phonon_energy_meV": 22, "huang_rhys_factor": 39.9, "classical_barrier_to_nonradiative_capture_eV": 0.11, "emission_peak_if_radiative_eV": 0.61, "emission_width_at_300_K_eV": 0.51}}}}, "formation_energy_from_the_elements_in_mid_gap": {"about": "The guest comes from its element at 0 K, and any atom that it replaces returns to its own, so no compound limits their chemical potentials. The Fermi level is in the middle of HSE06's gap, and each method has its own lowest charge there. The elements have r²SCAN's structures and magnetic orders in each method, but for weak moments and moves worth under 0.05 eV, and any change that r²SCAN found in a larger supercell is added in each. Unless it's noted otherwise, the r²SCAN and rev-vdW-DF2 values are VASP's, shifted by our DFT code's difference from it on single points in r²SCAN. The HSE06 value comes from the same code and supercells as its levels, with no dispersion forces. The rev-vdW-DF2 value comes from single points in VASP on r²SCAN's structures and spins, at each charge within 0.5 eV of the lowest in r²SCAN. HSE06's and rev-vdW-DF2's formation energies haven't been checked against measurements. The charge in mid-gap is 0 in r²SCAN+rVV10, 0 in HSE06, +1 in rev-vdW-DF2.", "r²SCAN+rVV10": {"program": "VASP, shifted towards our DFT code", "charge": 0, "energy_eV": 3.34}, "HSE06": {"program": "our DFT code", "charge": 0, "energy_eV": 3.62, "by_charge_with_fermi_level_at_valence_band_top_eV": {"+1": 2.48, "0": 3.62, "−1": 5.24, "−2": 7.09, "−3": 9.05}}, "rev-vdW-DF2": {"program": "VASP, shifted towards our DFT code", "charge": 1, "energy_eV": 2.98}, "agreement": {"on_the_sign": "they agree", "spread_eV": 0.64, "spread_as_percent_of_the_mean_size": 19}}, "explaining_quantities": {"about": "These are for the first supercell, and the charges that came out stable, except those whose energy is only an estimate. Each functional relaxes from the last one's structure, and stops once it's predicted to gain under 8 meV more (16 in r²SCAN, after its first step), so distances may be a few hundredths of an Å off its own minimum, or still the last one's. One k-point can split bonds that should be equal, by as much as 6% for a soft centre in a narrow gap, and so a splitting of that size doesn't show a real distortion. A guest's move off its site may be false too. Orbitals are Kohn–Sham ones at the supercell's one k-point, which misses the band edges, and count from that functional's own valence-band top with no correction for the cell's charge, so they aren't transition levels. The nearest atoms needn't all be bonded.", "host_band_edges_on_r²SCAN+rVV10's_structure_with_the_mean_potentials_aligned": {"r²SCAN+rVV10": {"valence_band_top_eV": 0.0, "conduction_band_bottom_eV": 1.84}, "HSE06": {"valence_band_top_eV": -0.28, "conduction_band_bottom_eV": 2.05}}, "host_static_permittivity_in_r²SCAN_principal_values": [10.3, 10.3, 10.3], "r²SCAN+rVV10": {"moments_and_shares": "within VASP's atomic spheres", "nearest_atoms_of_the_replaced_atom_Å": {"Te": [2.63, 2.63, 2.64, 2.64]}, "by_charge": {"+1": {"no_atom_moved_in_this_functional": true, "nearest_atoms_Å": {"Te": [2.63, 2.65, 2.77, 2.78]}, "largest_move_of_a_host_atom_Å": 0.24, "the_cell's_moment_μB": 0, "highest_filled_orbital": {"eV": -0.06, "percent_on_the_guest": 15}, "lowest_empty_orbital": {"eV": 1.55, "percent_on_the_guest": 37}}, "0": {"no_atom_moved_in_this_functional": true, "nearest_atoms_Å": {"Te": [2.62, 2.7, 2.71, 3.17]}, "guest_off_its_site_Å": 0.84, "largest_move_of_a_host_atom_Å": 0.3, "the_cell's_moment_μB": 1, "moment_on_the_guest_μB": 0.31, "highest_filled_orbital": {"eV": 0.39, "percent_on_the_guest": 36}, "lowest_empty_orbital": {"eV": 1.42, "percent_on_the_guest": 49}}, "-1": {"is_settled": false, "nearest_atoms_Å": {"Te": [2.62, 2.62, 3.09], "Zn": [3.25, 3.25]}, "guest_off_its_site_Å": 1.48, "largest_move_of_a_host_atom_Å": 0.42, "the_cell's_moment_μB": 2, "moment_on_the_guest_μB": 0.61, "highest_filled_orbital": {"eV": 0.66, "percent_on_the_guest": 40}, "lowest_empty_orbital": {"eV": 1.71, "percent_on_the_guest": 47}}, "-2": {"nearest_atoms_Å": {"Zn": [2.37, 2.38], "Te": [2.64, 2.94]}, "guest_off_its_site_Å": 1.46, "largest_move_of_a_host_atom_Å": 1.15, "the_cell's_moment_μB": 1, "moment_on_the_guest_μB": 0.32, "highest_filled_orbital": {"eV": 0.27, "percent_on_the_guest": 30}, "lowest_empty_orbital": {"eV": 1.24, "percent_on_the_guest": 44}}, "-3": {"nearest_atoms_Å": {"Zn": [2.29, 2.32], "Te": [2.63, 2.88]}, "guest_off_its_site_Å": 1.69, "largest_move_of_a_host_atom_Å": 1.4, "the_cell's_moment_μB": 0, "highest_filled_orbital": {"eV": 0.9, "percent_on_the_guest": 31}, "lowest_empty_orbital": {"eV": 2.57, "percent_on_the_guest": 0}}}}, "HSE06": {"moments_and_shares": "Hirshfeld's and Voronoi's, in our DFT code", "nearest_atoms_of_the_replaced_atom_Å": {"Te": [2.63, 2.63, 2.64, 2.64]}, "by_charge": {"+1": {"nearest_atoms_Å": {"Te": [2.59, 2.61, 2.75, 2.75]}, "largest_move_of_a_host_atom_Å": 0.22, "the_cell's_moment_μB": 0, "highest_filled_orbital": {"eV": 0.07, "percent_on_the_guest": 13}, "lowest_empty_orbital": {"eV": 2.11, "percent_on_the_guest": 36}}, "0": {"nearest_atoms_Å": {"Te": [2.59, 2.68, 2.7, 3.16]}, "guest_off_its_site_Å": 0.84, "largest_move_of_a_host_atom_Å": 0.29, "the_cell's_moment_μB": 1, "moment_on_the_guest_μB": 0.56, "highest_filled_orbital": {"eV": 0.37, "percent_on_the_guest": 34}, "lowest_empty_orbital": {"eV": 1.85, "percent_on_the_guest": 50}}, "-1": {"nearest_atoms_Å": {"Te": [2.57, 2.67, 2.68], "Zn": [3.39]}, "guest_off_its_site_Å": 1.1, "largest_move_of_a_host_atom_Å": 0.38, "the_cell's_moment_μB": 0, "highest_filled_orbital": {"eV": 1.16, "percent_on_the_guest": 49}, "lowest_empty_orbital": {"eV": 2.69, "percent_on_the_guest": 28}}, "-2": {"nearest_atoms_Å": {"Zn": [2.39, 2.39], "Te": [2.61, 2.94]}, "guest_off_its_site_Å": 1.47, "largest_move_of_a_host_atom_Å": 1.15, "the_cell's_moment_μB": 1, "moment_on_the_guest_μB": 0.57, "highest_filled_orbital": {"eV": 0.25, "percent_on_the_guest": 32}, "lowest_empty_orbital": {"eV": 1.68, "percent_on_the_guest": 48}}, "-3": {"nearest_atoms_Å": {"Zn": [2.3, 2.32], "Te": [2.62, 2.86]}, "guest_off_its_site_Å": 1.68, "largest_move_of_a_host_atom_Å": 1.4, "the_cell's_moment_μB": 0, "highest_filled_orbital": {"eV": 0.91, "percent_on_the_guest": 34}, "lowest_empty_orbital": {"eV": 3.09, "percent_on_the_guest": 0}}}}, "DD-RSH-CAM": {"moments_and_shares": "Hirshfeld's and Voronoi's, in our DFT code", "nearest_atoms_of_the_replaced_atom_Å": {"Te": [2.63, 2.63, 2.64, 2.64]}, "by_charge": {"+1": {"nearest_atoms_Å": {"Te": [2.59, 2.6, 2.74, 2.74]}, "largest_move_of_a_host_atom_Å": 0.24, "the_cell's_moment_μB": 0, "highest_filled_orbital": {"eV": 0.11, "percent_on_the_guest": 13}, "lowest_empty_orbital": {"eV": 2.42, "percent_on_the_guest": 36}}, "0": {"nearest_atoms_Å": {"Te": [2.57, 2.66, 2.67, 3.11]}, "guest_off_its_site_Å": 0.85, "largest_move_of_a_host_atom_Å": 0.36, "the_cell's_moment_μB": 1, "moment_on_the_guest_μB": 0.56, "highest_filled_orbital": {"eV": 0.45, "percent_on_the_guest": 34}, "lowest_empty_orbital": {"eV": 2.15, "percent_on_the_guest": 49}}, "-1": {"nearest_atoms_Å": {"Te": [2.56, 2.67, 2.68], "Zn": [3.36]}, "guest_off_its_site_Å": 1.15, "largest_move_of_a_host_atom_Å": 0.39, "the_cell's_moment_μB": 0, "highest_filled_orbital": {"eV": 1.24, "percent_on_the_guest": 48}, "lowest_empty_orbital": {"eV": 2.98, "percent_on_the_guest": 29}}, "-2": {"nearest_atoms_Å": {"Zn": [2.41, 2.41], "Te": [2.59, 2.93]}, "guest_off_its_site_Å": 1.49, "largest_move_of_a_host_atom_Å": 1.15, "the_cell's_moment_μB": 1, "moment_on_the_guest_μB": 0.57, "highest_filled_orbital": {"eV": 0.34, "percent_on_the_guest": 32}, "lowest_empty_orbital": {"eV": 2.04, "percent_on_the_guest": 48}}, "-3": {"nearest_atoms_Å": {"Zn": [2.31, 2.34], "Te": [2.62, 2.84]}, "guest_off_its_site_Å": 1.68, "largest_move_of_a_host_atom_Å": 1.42, "the_cell's_moment_μB": 0, "highest_filled_orbital": {"eV": 1.02, "percent_on_the_guest": 35}, "lowest_empty_orbital": {"eV": 3.47, "percent_on_the_guest": 0}}}}}, "structure": {"host": {"relaxed_in": "r²SCAN+rVV10", "relaxed_by": "our DFT code", "cell": {"a": 6.081}, "sites": [["Zn", "4a", 0, 0, 0], ["Te", "4c", 0.25, 0.25, 0.25]], "starting_structure": "a measured one from the Crystallography Open Database"}, "defect_in_r²SCAN+rVV10": {"supercell_vectors_Å": [[9.122, 0.0, -9.122], [0.0, 9.122, -9.122], [9.122, 9.122, 0.0]], "the_16_nearest_atoms_from_the_guest_by_charge_Å": {"+1": [["Te", 1.48, 1.6, 1.48], ["Te", -1.47, 1.66, -1.46], ["Te", 1.72, -1.43, -1.64], ["Te", -1.65, -1.43, 1.72], ["Zn", 0.05, -2.93, -3.04], ["Zn", -3.05, -2.94, 0.05], ["Zn", -3.01, 0.08, -3.01], ["Zn", 3.11, -2.94, 0.02], ["Zn", 0.01, -2.95, 3.11], ["Zn", 3.06, 0.06, 3.06], ["Zn", 0.1, 3.17, -3.03], ["Zn", -3.03, 3.18, 0.1], ["Zn", 3.07, 3.16, -0.05], ["Zn", -0.04, 3.16, 3.07], ["Zn", 3.16, 0.19, -3.1], ["Zn", -3.11, 0.18, 3.16]], "0": [["Te", -1.12, 2.09, -1.12], ["Te", -1.31, -0.99, 2.14], ["Te", 2.16, -1.0, -1.3], ["Te", 1.78, 1.93, 1.77], ["Zn", 0.48, -2.47, -2.67], ["Zn", -2.68, -2.48, 0.47], ["Zn", -2.65, 0.57, -2.66], ["Te", -1.06, -3.9, -1.07], ["Zn", 0.41, -2.46, 3.51], ["Zn", 3.53, -2.47, 0.4], ["Te", -1.07, -0.94, -4.14], ["Te", -4.14, -0.94, -1.08], ["Zn", 0.49, 3.62, -2.61], ["Zn", -2.61, 3.63, 0.49], ["Zn", -2.69, 0.68, 3.58], ["Zn", 3.59, 0.67, -2.69]], "-1, not settled": [["Te", 1.42, -0.23, -2.19], ["Te", -2.2, -0.22, 1.41], ["Te", 1.0, 2.75, 1.0], ["Zn", -0.46, -1.69, 2.73], ["Zn", 2.73, -1.7, -0.45], ["Te", 1.12, -3.13, 1.12], ["Te", -1.75, 2.66, -1.74], ["Zn", -0.33, -1.67, -3.5], ["Zn", -3.51, -1.67, -0.33], ["Zn", 2.59, 1.44, 2.59], ["Te", -1.87, -3.08, -1.87], ["Te", 4.16, -0.15, 1.11], ["Te", 1.1, -0.14, 4.17], ["Zn", -0.39, -4.67, -0.38], ["Zn", 2.77, 1.54, -3.55], ["Zn", -3.56, 1.53, 2.77]], "-2": [["Zn", -2.12, -0.89, -0.57], ["Zn", 0.51, -0.96, 2.11], ["Te", 1.85, -0.19, -1.87], ["Te", -2.08, -0.5, 2.02], ["Te", 1.52, 2.74, 1.16], ["Te", -1.22, 2.77, -1.59], ["Zn", 3.35, -1.68, -0.32], ["Zn", 0.28, -1.68, -3.38], ["Te", 1.76, -3.12, 1.23], ["Te", -1.27, -3.11, -1.77], ["Zn", 3.2, 1.54, 2.75], ["Zn", -3.03, 1.64, 3.0], ["Zn", -2.8, 1.56, -3.26], ["Te", 1.74, -0.08, 4.28], ["Zn", 0.22, -4.66, -0.25], ["Te", -4.31, -0.07, -1.78]], "-3": [["Zn", -1.76, -1.17, -0.89], ["Zn", 0.71, -1.3, 1.79], ["Te", -1.93, -0.35, 1.76], ["Te", 2.01, -0.13, -2.05], ["Te", 1.93, 2.8, 0.71], ["Te", -0.78, 2.83, -2.04], ["Te", 2.2, -3.23, 0.78], ["Te", -0.86, -3.23, -2.25], ["Zn", 3.68, -1.66, -0.77], ["Zn", 0.71, -1.66, -3.72], ["Zn", -2.73, 1.8, 2.67], ["Te", 2.11, -0.13, 3.79], ["Te", -3.85, -0.11, -2.19], ["Zn", 3.56, 1.54, 2.3], ["Zn", -2.37, 1.55, -3.65], ["Zn", 0.66, -4.73, -0.71]]}}}, "notes": {"on all the methods": ["Charges from +3 to −3 were calculated, in a supercell of 54 atoms whose images lie 12.9 Å apart. There, at one mean-value k-point, away from Γ, VASP relaxed 94 defect structures with PBEsol, and then, with r²SCAN+rVV10, the best at each charge that the defect held. A relaxation stops, often at its first step in the second functional, once it is predicted to gain under 4 meV more in the first or 8 meV in the second (16 after its first step), and that gain is counted. One that runs out of steps may have up to 50 meV left. The size correction (after Kumagai and Oba) uses a static permittivity of 10.3. Of the structures in PBEsol, 52 began from random distortions, at charges of +1, 0, −1, −2 and −3. Where PBEsol left other forms near the best there, the lowest few were relaxed in r²SCAN+rVV10 too. Last, 14 in PBEsol began from the best structure of a nearby charge. That stage found no clearly lower state that is counted. Since the first supercell's size can decide between close structures, six more of them, at charges of 0, −1, −2 and −3, were relaxed in r²SCAN+rVV10 in a larger one too. No clearly lower state came of that.", "Only the nearest neighbours are listed, so longer bonds may be left out.", "Every value leaves out spin–orbit coupling, which in r²SCAN+rVV10 narrows the host's gap by 0.27 eV (15%).", "The host was relaxed with its symmetry kept. On a coarser k-mesh that both codes took, VASP's gap with the supercell's PAW files differs from our DFT code's in HSE06 by −0.140 eV (−6.0%), and in DD-RSH-CAM by −0.109 eV (−3.9%). The conduction-band bottom is set by our DFT code's gap, so depths below it from VASP's cells would change by as much against VASP's own.", "DD-RSH-CAM's share of exact exchange comes from the electronic permittivity in r²SCAN, and wasn't made self-consistent. Fitted to the screening in the random-phase approximation on r²SCAN's bands, its inverse range is 1.19 Å⁻¹.", "The search can still miss a lower structure. In 91 settled defects of a random sample, twelve further random starting structures at each charge that they held lowered the least energy at some Fermi level by over 0.1 eV in 11, in r²SCAN's first supercell. The median of those falls was 0.4 eV (17% of the gap), and the largest 1.9 eV. Counting unstable charges too, 27 of 424 states fell by over 0.1 eV. This record's values include no such further random structures.", "To scale any error here, 0.1 eV is 4.3% of this crystal's gap in HSE06. The tests and other runs of ours that the methods' notes cite mostly used earlier builds of the programs."], "on r²SCAN+rVV10": ["Aligned by the mean electrostatic potential, HSE06's valence-band top lies 0.28 eV below r²SCAN+rVV10's, and its conduction-band bottom 0.21 eV above r²SCAN+rVV10's, whose gap is 1.84 eV with the supercell's settings. Unless it is said below, a deep level stays put while those edges move, so its depth changes by that edge's shift.", "With r²SCAN+rVV10, VASP also relaxed the states that are stable or nearly so in a larger supercell, of 128 atoms whose images lie 17.2 Å apart, and corrected them likewise. That changed their energies by +0.11 eV at +1, +0.18 eV at 0, +0.20 eV at −1, +0.46 eV at −2 and +0.35 eV at −3. The results include those changes, while the structures and the relaxation that follows a capture are the first cell's. Any other charge takes the change of the nearest one that was repeated. Counting from the valence-band top, the first cell alone gave (+1/0) at 1.03 eV; (0/−2) at 1.54 eV; (−2/−3) at 2.13 eV. A still larger cell might move (−1/−2), (−2/−3) and the formation energy by up to as much again, either way.", "At a charge of +1, it has 4 Te at 2.63 to 2.78 Å, where Zn had 4 Te at 2.63 Å. At a charge of 0, with one unpaired electron and 59% of the atoms' spin on one P, it has 4 Te at 2.62 to 3.17 Å, where Zn had 4 Te at 2.63 Å, and lies 0.8 Å off the site. At a charge of −1, with two unpaired electrons and 62% of the atoms' spin on one P, it has 3 Te at 2.62 to 3.09 Å, where Zn had 4 Te at 2.63 Å (of which 1 Te is now 3.63 Å away), and lies 1.5 Å off the site. At a charge of −2, with one unpaired electron and 58% of the atoms' spin on one P, it has 2 Zn at 2.37 Å and 1 Te at 2.64 Å, where Zn had 4 Te at 2.63 Å (of which 3 Te are now 2.94 to 3.42 Å away), and lies 1.5 Å off the site, and one Te atom has moved 1.1 Å away from the defect's site. At a charge of −3, it has 2 Zn at 2.29 to 2.32 Å and 1 Te at 2.63 Å, where Zn had 4 Te at 2.63 Å (of which 3 Te are now 2.88 to 3.58 Å away), and lies 1.7 Å off the site, and one Te atom has moved 1.4 Å away from the defect's site, and two Te have formed a bond of 3.27 Å.", "At a charge of +1 the defect can capture an electron from the conduction-band bottom, which frees 1.22 eV. The atoms then move, by 5.7 amu^½ Å in mass-weighted distance, and give 0.82 eV to phonons, so the emission peaks at 0.41 eV. Of that relaxation, 0.05 eV is the correction for the cell's size, mostly for the ions' polarisation beyond it. The motion and its forces are only those within the cell. By the forces that set off that motion, the phonons' mean energy is 21 meV, and so the Huang–Rhys factor is 38. That makes the band 0.31 eV wide at half its height in the cold, and 0.50 eV at 300 K. The two states' parabolas cross 0.05 eV up, which is the classical barrier to capture without light. Any error in HSE06's gap passes into these energies. Stiff modes rule the phonons' mean energy, so the Huang–Rhys factor is a lower bound. By these energies so much of what the capture frees goes to phonons that it would hardly give light, so its peak and width are only for information. In our tests of an earlier version of this method in GaN, emission peaks were 0.15 to 0.9 eV too low, or 4 to 26% of its gap.", "The spin isn't settled, since in the first supercell, with no unpaired electrons the charge of −1 lies only about 0.02 eV higher than with two.", "The charge −1 is stable by only 0.02 eV, which is within this method's error, so it may not be stable at all.", "The chemical potentials rest on energies at 0 K in r²SCAN+rVV10, by our DFT code, of the elements, the host and any competing phases, each relaxed within its symmetry and searched for lower magnetic states in small cells. Those phases were picked from lists of known and predicted crystals by earlier calculations and learned potentials' estimates, so one may have been missed. Unmeasured cells that seem to be only the host with a little of the guest weren't counted."], "on HSE06": ["Our DFT code then relaxed the perfect cell and six of the defect's structures in HSE06, on the same lattice but without dispersion forces. The perfect cell's atoms hardly moved. The valence-band top is the perfect cell's highest level, moved by HSE06's step from its k-point to the true top, and the gap of 2.3 eV is HSE06's by our DFT code.", "At each structure's end our DFT code searched for a lower electronic state, with the net spin free. The atoms were held in that search, so it can miss a state that is lower only once they have moved. For the states that count it found none more than 0.03 eV lower.", "With r²SCAN+rVV10, VASP also relaxed the states that are stable or nearly so in a larger supercell, of 128 atoms whose images lie 17.2 Å apart, and corrected them likewise. That changed their energies by +0.11 eV at +1, +0.18 eV at 0, +0.20 eV at −1, +0.46 eV at −2 and +0.35 eV at −3. HSE06 wasn't run in that cell, and its energies at those charges are given the same changes. A still larger cell might move a level by up to as much again, either way. Any other charge takes the change of the nearest one that was repeated.", "As the Fermi level rises through the gap, the defect's charge goes from +1 to 0, then −1, then −2, then −3. (+1/0) lies 1.15 eV above the valence-band top and 1.18 eV below the conduction-band bottom. (0/−1) lies 1.61 eV above the valence-band top and 0.71 eV below the conduction-band bottom. (−1/−2) lies 1.85 eV above the valence-band top and 0.47 eV below the conduction-band bottom. (−2/−3) lies 1.96 eV above the valence-band top and 0.36 eV below the conduction-band bottom.", "Counting from the valence-band top, the study from r²SCAN+rVV10's energies, in the same gap, has (+1/0) at 1.10 eV; (0/−1) at 1.67 eV; (−1/−2) at 1.70 eV; (−2/−3) at 2.02 eV.", "At a charge of +1, it has 4 Te at 2.59 to 2.75 Å, where Zn had 4 Te at 2.63 Å. At a charge of 0, with one unpaired electron and 56% of the atoms' spin on one P, it has 4 Te at 2.59 to 3.16 Å, where Zn had 4 Te at 2.63 Å, and lies 0.8 Å off the site. At a charge of −1, it has 3 Te at 2.57 to 2.68 Å, where Zn had 4 Te at 2.63 Å (of which 1 Te is now 3.41 Å away), and lies 1.1 Å off the site. At a charge of −2, with one unpaired electron and 57% of the atoms' spin on one P, it has 2 Zn at 2.39 Å and 1 Te at 2.61 Å, where Zn had 4 Te at 2.63 Å (of which 3 Te are now 2.94 to 3.39 Å away), and lies 1.5 Å off the site, and one Te atom has moved 1.1 Å away from the defect's site. At a charge of −3, it has 2 Zn at 2.30 to 2.32 Å and 1 Te at 2.62 Å, where Zn had 4 Te at 2.63 Å (of which 3 Te are now 2.86 to 3.52 Å away), and lies 1.7 Å off the site, and one Te atom has moved 1.4 Å away from the defect's site, and two Te have formed a bond of 3.26 Å.", "The defect's own relaxation in HSE06 gained 0.01 eV at +1, 0.00 eV at 0, 0.01 eV at −1, 0.02 eV at −2 and 0.02 eV at −3.", "At a charge of +1 the defect can capture an electron from the conduction-band bottom, which frees 1.18 eV. The atoms then move, by 5.5 amu^½ Å in mass-weighted distance, and give 0.85 eV to phonons, so the emission peaks at 0.33 eV. Of that relaxation, 0.05 eV is the correction for the cell's size, mostly for the ions' polarisation beyond it. The motion and its forces are only those within the cell. By the forces that set off that motion, the phonons' mean energy is 21 meV, and so the Huang–Rhys factor is 41. That makes the band 0.31 eV wide at half its height in the cold, and 0.51 eV at 300 K. The two states' parabolas cross 0.03 eV up, which is the classical barrier to capture without light. Any error in HSE06's gap passes into these energies. Stiff modes rule the phonons' mean energy, so the Huang–Rhys factor is a lower bound. By these energies so much of what the capture frees goes to phonons that it would hardly give light, so its peak and width are only for information. This hybrid's light, as it's calculated here, wasn't checked against measurement.", "The charge −2 is stable by only 0.05 eV, which is within this method's error, so it may not be stable at all."], "on DD-RSH-CAM": ["Our DFT code then relaxed the perfect cell and six of the defect's structures in DD-RSH-CAM, on the same lattice but without dispersion forces. The perfect cell's atoms hardly moved. The valence-band top is the perfect cell's highest level, moved by DD-RSH-CAM's step from its k-point to the true top, and the gap of 2.8 eV is DD-RSH-CAM's by our DFT code. DD-RSH-CAM's share of exact exchange falls from 100% at short range to 13% at long range, which is the inverse of the crystal's electronic permittivity, and is half way between at 0.4 Å.", "At each structure's end our DFT code searched for a lower electronic state, with the net spin free. The atoms were held in that search, so it can miss a state that is lower only once they have moved. For the states that count it found none more than 0.03 eV lower.", "With r²SCAN+rVV10, VASP also relaxed the states that are stable or nearly so in a larger supercell, of 128 atoms whose images lie 17.2 Å apart, and corrected them likewise. That changed their energies by +0.11 eV at +1, +0.18 eV at 0, +0.20 eV at −1, +0.46 eV at −2 and +0.35 eV at −3. DD-RSH-CAM wasn't run in that cell, and its energies at those charges are given the same changes. A still larger cell might move a level by up to as much again, either way. Any other charge takes the change of the nearest one that was repeated.", "As the Fermi level rises through the gap, the defect's charge goes from +1 to 0, then −1, then −2, then −3. (+1/0) lies 1.33 eV above the valence-band top and 1.48 eV below the conduction-band bottom. (0/−1) lies 1.78 eV above the valence-band top and 1.02 eV below the conduction-band bottom. (−1/−2) lies 2.09 eV above the valence-band top and 0.72 eV below the conduction-band bottom. (−2/−3) lies 2.18 eV above the valence-band top and 0.63 eV below the conduction-band bottom.", "Counting from the valence-band top, the study from r²SCAN+rVV10's energies, in HSE06's gap of 2.3 eV, has (+1/0) at 1.10 eV; (0/−1) at 1.67 eV; (−1/−2) at 1.70 eV; (−2/−3) at 2.02 eV. That puts (+1/0) 1.22 eV, (0/−1) 0.66 eV, (−1/−2) 0.63 eV and (−2/−3) 0.30 eV below HSE06's conduction-band bottom.", "At a charge of +1, it has 4 Te at 2.59 to 2.74 Å, where Zn had 4 Te at 2.63 Å. At a charge of 0, with one unpaired electron and 55% of the atoms' spin on one P, it has 4 Te at 2.57 to 3.11 Å, where Zn had 4 Te at 2.63 Å, and lies 0.9 Å off the site. At a charge of −1, it has 3 Te at 2.56 to 2.68 Å, where Zn had 4 Te at 2.63 Å (of which 1 Te is now 3.39 Å away), and lies 1.1 Å off the site. At a charge of −2, with one unpaired electron and 57% of the atoms' spin on one P, it has 2 Zn at 2.41 Å and 2 Te at 2.59 to 2.93 Å, where Zn had 4 Te at 2.63 Å (of which 2 Te are now 3.29 to 3.35 Å away), and lies 1.5 Å off the site, and one Te atom has moved 1.1 Å away from the defect's site. At a charge of −3, it has 2 Zn at 2.31 to 2.34 Å and 1 Te at 2.62 Å, where Zn had 4 Te at 2.63 Å (of which 3 Te are now 2.84 to 3.48 Å away), and lies 1.7 Å off the site, and one Te atom has moved 1.4 Å away from the defect's site, and two Te have formed a bond of 3.26 Å.", "The defect's own relaxation in DD-RSH-CAM gained 0.04 eV at +1, 0.02 eV at 0, 0.04 eV at −1, 0.07 eV at −2 and 0.07 eV at −3.", "At a charge of +1 the defect can capture an electron from the conduction-band bottom, which frees 1.48 eV. The atoms then move, by 5.7 amu^½ Å in mass-weighted distance, and give 0.87 eV to phonons, so the emission peaks at 0.61 eV. Of that relaxation, 0.05 eV is the correction for the cell's size, mostly for the ions' polarisation beyond it. The motion and its forces are only those within the cell. By the forces that set off that motion, the phonons' mean energy is 22 meV, and so the Huang–Rhys factor is 40. That makes the band 0.32 eV wide at half its height in the cold, and 0.51 eV at 300 K. The two states' parabolas cross 0.11 eV up, which is the classical barrier to capture without light. Any error in DD-RSH-CAM's gap passes into these energies. Stiff modes rule the phonons' mean energy, so the Huang–Rhys factor is a lower bound. This hybrid's light, as it's calculated here, wasn't checked against measurement.", "The charge −2 is stable by only 0.05 eV, which is within this method's error, so it may not be stable at all."]}, "run_times": ["HSE06 single point, with a search for lower states, in our DFT code, 2 runs (54 atoms): 269 to 602 s each on 8 vCPUs (AMD EPYC, Intel Xeon).", "HSE06 relaxation, with a search for lower states, in our DFT code, 7 runs (54 atoms): 138 to 1,686 s each on 8 vCPUs (AMD EPYC, Intel Xeon).", "HSE06 band edges of the host in our DFT code (2 atoms): 6 s on 16 vCPUs (AMD EPYC).", "DD-RSH-CAM single point, with a search for lower states, in our DFT code, 2 runs (54 atoms): 371 to 1,511 s each on 8 vCPUs (AMD EPYC, Intel Xeon).", "DD-RSH-CAM relaxation, with a search for lower states, in our DFT code, 7 runs (54 atoms): 108 to 1,203 s each on 8 vCPUs (AMD EPYC, Intel Xeon).", "DD-RSH-CAM band edges of the host in our DFT code (2 atoms): 7 s on 16 vCPUs (AMD EPYC).", "HSE06 single point of a reference in our DFT code, 2 runs (2 to 4 atoms): 9 to 15 s each on 8 vCPUs (AMD EPYC).", "r²SCAN+rVV10 single point, with a search for lower states, in our DFT code, 6 runs (54 atoms): 41 to 353 s each on 8 vCPUs (AMD EPYC, Intel Xeon).", "r²SCAN+rVV10 single point of a reference in our DFT code, 2 runs (2 to 4 atoms): 5 to 6 s each on 8 vCPUs (AMD EPYC).", "G₀W₀ of the host in our DFT code (2 atoms): 7 s on 16 vCPUs (AMD EPYC).", "G₀W₀ of a doped supercell in our DFT code, 2 runs (54 atoms): 97 to 387 s each on 16 vCPUs (AMD EPYC, Intel Xeon)."]}